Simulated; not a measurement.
{"formula": "Ba3Pd4Al2", "space_group": "C2/m", "property": "optical response and colour of a metal", "method": {"name": "r²SCAN", "program": "dft", "known_error": "In our tests on 21 metals, its reflectance near 633 nm missed the measured one by 4 percentage points in the median, but by 19 to 28 in copper, TiN and AuAl₂, and in an earlier test by 38 in VN."}, "notes": ["The spectrum is that of independent particles, without local fields or spin–orbit coupling. The free electrons' damping isn't calculated, but taken as 0.1 eV. The transitions between bands are smeared by 0.1 eV, and their lifetimes, which would smooth peaks and dips, are left out.", "A reflectance is a flat surface's at normal incidence, and the colour is that of its mirror reflection in daylight. They and ε are means over polarisations. The film is free-standing and has that mean ε, and the sunlight is AM1.5G. The sphere is far smaller than the wavelength, and a value for a range is a mean over photon energy.", "The lowest plasmon is taken as the first energy at which ε₁ rises through zero with an ε₂ under 2, or under 5 if that zero is sharp. The strongest peak of energy loss can lie far higher."], "structure": {"cell": {"a": 11.89, "b": 4.363, "c": 9.159, "beta": 101.32}, "sites": [["Ba", "2a", 0, 0, 0], ["Ba", "4i", 0.3819, 0, 0.6115], ["Pd", "4i", 0.0984, 0, 0.6597], ["Pd", "4i", 0.269, 0, 0.9133], ["Al", "4i", 0.317, 0, 0.2]], "relaxed_in": "r²SCAN", "starting_structure": "a calculated one from the Alexandria database"}, "values": {"unscreened_plasma_energy_of_free_electrons_eV": 3.15, "least_unscreened_plasma_energy_over_polarisations_eV": 2.04, "polarisation_of_plasmon_and_onset": "in the direction in which the crystal conducts best", "lowest_plasmon_eV": 7.06, "interband_onset_eV": null, "reflectance_percent": {"450 nm": 43, "550 nm": 50, "633 nm": 55, "650 nm": 57}, "permittivity_at_633_nm": {"ε1": -4.8, "ε2": 9.7}, "interband_ε2": {"0.5 eV": 75, "0.75 eV": 43, "1 eV": 32, "1.25 eV": 23, "1.5 eV": 15, "2 eV": 9.3, "3 eV": 7.5, "5 eV": 4.4}, "plasmonic_quality_−ε1/ε2_at_633_nm": 0.5, "colour_CIELAB": {"L*": 76, "a*": 1, "b*": 7, "C*": 7}, "sunlight_absorbed_by_an_opaque_piece_percent": 42, "daylight_through_a_10_nm_film_percent": 43, "width_of_hyperbolic_range_eV": 0.0, "absorption_of_a_small_sphere_in_water_um2_per_um3": {"400 to 700 nm": 27, "700 to 1350 nm": 6.1}, "mean_interband_ε2_from_800_to_2500_nm": 34}, "ground_state": {"method": "r²SCAN", "program": "dft", "energy_above_hull_meV_per_atom": 26, "magnetic_order": "none"}, "notes_on_the_results": {"notes": ["The free electrons' plasma energy is 3.15 eV (4.0 along b, 3.1 at 35° from c and 2.0 at 24° from a). The plasmon is given for light polarised in the direction in which the crystal conducts best. With the transitions between bands, the lowest plasmon lies at 7.06 eV, where that polarisation's ε₁ rises through zero and ε₂, with the free electrons' part, is 2.0.", "For light polarised in the direction in which the crystal conducts best, the ε₂ of the transitions between bands is already over 1 at 0.3 eV, the lowest energy that is looked at, so no onset is given. A clear window, in which it stays under 1 just above the plasmon, is looked for only where the plasmon lies under 5 eV.", "At 633 nm, by axis, ε is −8.7 + 8.6i along b, −7.0 + 11i at 38° from c and 1.4 + 9.8i at 26° from a. Depending on the polarisation, the reflectance runs from 39 to 67%, a contrast of 27 points by the unrounded values.", "The absorption of a small sphere of it in water has no strong, clear peak between 0.5 and 5 eV, but rises to 97 μm² per μm³ by 5 eV. The sphere's plasmon needs ε₁ near −3.5 and a small ε₂.", "From 0.40 eV to 4.45 eV, ε₁ is negative for one polarisation and positive for another, and that is the widest of several such stretches. But to count as hyperbolic it has to be larger in size than ε₂ in both, and no such range is 0.05 eV wide. Within that stretch it comes nearest at 2.64 eV, where ε is −4.0 + 6.5i along b and 3.4 + 8.3i at 27° from a."]}, "run_times": {"this_property": ["r²SCAN single point with independent-particle optics (9 atoms, 300 k-points, 155 bands, k·p interpolation between the k-points): 66 s on 16 vCPUs (AMD EPYC)."]}}